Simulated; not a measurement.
{"formula": "Ag2MgSiSe3S", "space_group": "Cm", "property": "point defect", "of": {"defect": "S vacancy"}, "method": {"name": "DD-RSH-CAM supercell at one k-point, with the atoms held where r²SCAN left them after a search in PBEsol, and corrected for its size", "program": "VASP 6.6.1, with our DFT code for the band gap and the permittivities, and pydefect 0.10.1 for the correction", "known_error": "Seven anion vacancies' levels were 0.2 eV from measured ones on average."}, "notes": ["Charges from +2 to −2 were calculated, in a supercell of 48 atoms whose images lie 10.8 Å apart. There, at one mean-value k-point, away from Γ, VASP relaxed 14 defect structures with PBEsol, and then, with r²SCAN, the best at each charge that the defect held. A relaxation stops, often at its first step in the second functional, once it is predicted to gain under 4 meV more in the first or 8 meV in the second, and that gain is counted. One that runs out of steps may have up to 50 meV left. The size correction (after Kumagai and Oba) uses a static permittivity of 8.3 to 8.6 by axis.", "Only the nearest neighbours are listed, so longer bonds may be left out.", "The remaining notes are on the crystal's structure and ground state.", "r²SCAN puts Cu's and Ag's filled d levels too high, so such a compound's gap is typically 0.6 to 1.1 eV too narrow, and can close."], "values": {"host_band_gap_eV": 2.43, "stable_charges": [2, 0, -1], "transition_levels": [{"charges": "+2/0", "above_valence_band_eV": 0.83, "below_conduction_band_eV": 1.6}, {"charges": "0/-1", "above_valence_band_eV": 1.95, "below_conduction_band_eV": 0.48}]}, "structure": {"cell": {"a": 7.998, "b": 8.095, "c": 7.183, "beta": 123.52}, "sites": [["Ag", "4b", 0, 0.2327, 0], ["Mg", "2a", 0.4898, 0, 0.482], ["Si", "2a", 1.0006, 0, 0.4858], ["Se", "2a", 0.6573, 0, 0.2548], ["Se", "4b", 0.1082, 0.2273, 0.7121], ["S", "2a", 0.1167, 0, 0.2787]], "relaxed_in": "r²SCAN", "starting_structure": "a calculated one from the Open Quantum Materials Database"}, "ground_state": {"method": "r²SCAN", "program": "our DFT code", "energy_above_hull_meV_per_atom": 54, "magnetic_order": "none"}, "notes_on_the_results": {"notes": ["VASP then ran DD-RSH-CAM on five of the defect's structures and on the perfect cell, with the atoms held. Those are the states that were stable in r²SCAN or might become so, and the hybrid hasn't tested any other charge. The valence-band top is the perfect cell's highest level, moved by r²SCAN's step from its k-point to the true top, and the gap of 2.4 eV is DD-RSH-CAM's by our DFT code. DD-RSH-CAM's share of exact exchange falls from 100% at short range to 17% at long range, which is the inverse of the crystal's electronic permittivity, and is half way between at 0.4 Å.", "As the Fermi level rises through the gap, the defect's charge goes from +2 to 0, then −1. (+2/0) lies 0.83 eV above the valence-band top and 1.60 eV below the conduction-band bottom. It takes more than one electron at once (negative U), and there the charge +1 lies 0.25 eV higher. (0/−1) lies 1.95 eV above the valence-band top and 0.48 eV below the conduction-band bottom.", "Counting from the valence-band top, the study from r²SCAN's energies, in HSE06's gap of 1.9 eV, has (+2/0) at 0.40 eV; (0/−1) at 1.59 eV. That puts (+2/0) 1.50 eV and (0/−1) 0.31 eV below HSE06's conduction-band bottom.", "At a charge of +2, one Mg atom nearby moves 1.8 Å away from the site, and then has 5 Se at 2.56 to 3.07 Å, 1 Si at 2.98 Å and 1 Ag at 3.09 Å. At a charge of 0, one Ag atom nearby moves 1.6 Å towards the site, and then has 1 Si at 2.60 Å, 1 Se at 2.64 Å, 1 Ag at 2.66 Å and 1 Mg at 3.15 Å, while one other Ag atom moves 1.6 Å towards the site. At a charge of −1, with one unpaired electron and 66% of the atoms' spin on one Si, two Ag, one Mg and one Se, one Ag atom nearby moves 1.5 Å towards the site, and then has 1 Ag at 2.62 Å, 1 Se at 2.64 Å, 1 Si at 2.70 Å and 1 Mg at 2.88 Å, while one other Ag atom moves 1.5 Å towards the site."]}, "run_times": {"this_property": ["Our DFT code, r²SCAN DFPT permittivity and Born charges with their ground state (8 atoms, 128 k-points, further k-points of its own for the field's response): 68 s on 16 vCPUs (AMD EPYC).", "Our DFT code, RPA@r²SCAN dielectric matrix at one q-point with its ground state (8 atoms, 4 k-points, 809 empty bands, 150 eV screening cutoff): 29 s on 16 vCPUs (AMD EPYC).", "Our DFT code, DD-RSH-CAM single point (8 atoms, 75 k-points): 77 s on 16 vCPUs (AMD EPYC).", "Our DFT code, DD-RSH-CAM's screened stand-in single point with band energies (8 atoms, 75 k-points, bands at 1 k-point): 1.7 min on 16 vCPUs (AMD EPYC).", "Our DFT code, r²SCAN single point (8 atoms, 60 k-points): 12 s on 4 vCPUs (AMD EPYC).", "Our DFT code, HSE06 single point with band energies (8 atoms, 75 k-points, bands at 1 k-point): 1.7 min on 16 vCPUs (AMD EPYC).", "Our DFT code, r²SCAN single point with band energies (8 atoms, 100 k-points, bands at 4 k-points): 18 s on 4 vCPUs (AMD EPYC).", "Our DFT code, r²SCAN DFPT Γ-point phonons, permittivity and Born charges with their ground state (8 atoms, 128 k-points, further k-points of its own for the field's response): 88 s on 16 vCPUs (AMD EPYC).", "pydefect, finite-size charge corrections, 19 runs: 2 to 3 s each on 4 vCPUs, summing to 42 s.", "Its runs, timed or not, include those on the perfect crystal, and the semilocal search for the defect's structures."]}}